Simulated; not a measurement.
{"formula": "Pd4Pt2Bi", "space_group": "C2/m", "property": "relaxed structure and formation energy", "method": {"name": "r²SCAN", "program": "dft", "known_error": "On alloys and other crystals with few anions or none in our tests, it missed measured formation enthalpies by 0.05 eV per atom and volumes by 1.5% on average. Its competing phases and elements may have used any of our builds. Put on one zero, their energies agreed within 0.13 meV per atom in nine of ten, but about one magnetic run in fifty ended in another state."}, "notes": ["A learned potential took the relaxation's first steps, and DFT finished it. No distortion of lower symmetry was looked for, except any that an order of spins or orbitals brings, so the crystal may be unstable against one.", "The values with spin–orbit coupling rest on a further run, with no atom moved. All the others leave it out. In our tests on four compounds of Pb, formation energies lay 0.12 eV per atom below measured enthalpies on average without the coupling, and 0.03 below with it.", "The hull is built from a list of measured and predicted phases of these elements, in the same method. Most of those were relaxed by a learned potential and then loosely by DFT, which in a few left the potential's cell as it was.", "In our tests the cohesive energies of 22 transition metals missed by 0.4 eV per atom on average, and a compound carries its elements' errors in proportion.", "Without spin–orbit coupling, which lowers free atoms of Tl, Pb, Bi and Po, the cohesive energy is too high.", "The states at the Fermi level are averaged over about 0.1 eV.", "A label such as Pd1 counts that element's sites, in the structure's order.", "The formation energy is relative to fcc Pd (ferromagnetic in r²SCAN, unlike the real metal; the moments lower that metal by about 10 meV per Pd atom), fcc Pt and rhombohedral Bi.", "Our list of phases has no other structure of this formula, so none was compared."], "structure": {"cell": {"a": 8.752, "b": 4.06, "c": 6.465, "beta": 98.18}, "sites": [["Pd", "4i", 0.286, 0, 0.8512], ["Pd", "4i", 0.428, 0, 0.2954], ["Pt", "4i", 0.1442, 0, 0.4366], ["Bi", "2a", 0, 0, 0]], "relaxed_in": "r²SCAN", "before_relaxation": {"source": "a calculated one from the Alexandria database", "space_group": "C2/m", "cell": {"a": 8.815, "b": 4.112, "c": 6.52, "beta": 98.46}, "sites": [["Pd", "4i", 0.2868, 0, 0.8518], ["Pd", "4i", 0.4269, 0, 0.2961], ["Pt", "4i", 0.1442, 0, 0.437], ["Bi", "2a", 0, 0, 0]]}}, "values": {"formation_energy_eV_per_atom": -0.137, "energy_above_hull_meV_per_atom": 16, "cohesive_energy_eV_per_atom": 4.43, "band_gap_eV": 0.0, "states_at_fermi_level_per_eV_per_atom": 0.89, "unenhanced_sommerfeld_coefficient_mJ_per_K2_per_mol_of_atoms": 2.11, "density_g_per_cm3": 14.97, "volume_Å3_per_atom": 16.24, "magnetic_order": "none", "formation_energy_with_spin_orbit_eV_per_atom": -0.099, "band_gap_with_spin_orbit_eV": 0.0, "states_at_fermi_level_with_spin_orbit_per_eV_per_atom": 0.87, "dimensions_of_bonding": 3, "is_polar": false, "nearest_neighbours_Å": {"Pd–Pd": 2.76, "Pt–Pt": 2.76, "Pd–Pt": 2.77, "Pd–Bi": 2.81}, "neighbours": {"Pd1": "3 Pt (1 at 2.79 and 2 at 2.88 Å), 6 Pd at 2.80 to 2.96 Å and 3 Bi (1 at 2.81 and 2 at 2.84 Å) [cuboctahedron]", "Pd2": "5 Pd at 2.76 to 2.96 Å, 5 Pt (1 at 2.77, 2 at 2.80 and 2 at 2.84 Å) and 2 Bi at 2.92 Å [cuboctahedron]", "Pt": "3 Pt (1 at 2.76 and 2 at 2.79 Å), 8 Pd at 2.77 to 2.88 Å and 1 Bi at 2.92 Å [cuboctahedron]", "Bi": "10 Pd (2 at 2.81, 4 at 2.84 and 4 at 2.92 Å) and 2 Pt at 2.92 Å [cuboctahedron]"}, "lowest_mixture_of_other_formulas": [{"formula": "Pd3Bi", "space_group": "Pmma", "share_of_atoms": 0.476, "formation_energy_eV_per_atom": -0.239, "structure_is_from": "the Materials Project"}, {"formula": "PdPt3", "space_group": "Cmmm", "share_of_atoms": 0.381, "formation_energy_eV_per_atom": -0.03, "structure_is_from": "Alexandria"}, {"formula": "Pd5Bi", "space_group": "C2/m", "share_of_atoms": 0.143, "formation_energy_eV_per_atom": -0.195, "structure_is_from": "Alexandria"}], "energy_above_that_mixture_meV_per_atom": 16}, "notes_on_the_results": {"notes": ["The relaxed crystal is itself among the listed phases, one from Alexandria.", "No lower state came from starting with parallel or opposed spins."]}, "run_times": {"relaxation_and_ground_state": ["The learned potential PET-MAD, first guess at the structure, which DFT may not use (7 atoms): 14 s on 4 vCPUs (AMD EPYC).", "r²SCAN single point, 15 runs (7 atoms): from 10 s (288 k-points, light settings) to 36 s (288 k-points, spin-polarised, light settings) on 4 vCPUs, summing to 5.2 min.", "r²SCAN single point, 4 runs (14 atoms, spin-polarised, light settings): from 12 s (144 k-points) to 18 s (150 k-points) on 16 vCPUs (AMD EPYC), summing to 61 s.", "r²SCAN relaxation (7 atoms, 360 k-points, 6 steps): 13 s on 16 vCPUs (AMD EPYC).", "r²SCAN single point with band energies (7 atoms, 400 k-points, bands at 533 k-points): 14 s on 16 vCPUs (AMD EPYC).", "r²SCAN single point with density of states (7 atoms, 192 k-points, 1,536-point k-mesh for the density of states): 11 s on 16 vCPUs (AMD EPYC).", "r²SCAN+SOC single point with density of states (7 atoms, 192 k-points, 1,536-point k-mesh for the density of states): 41 s on 16 vCPUs (AMD EPYC).", "Together these used 59 vCPU-minutes."]}}